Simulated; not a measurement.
{"fragment": "CHCC", "formula": "C3H", "face": "ScSi(010)", "about": "Part of a network of reactions for the thermal atomic layer deposition of ScSi on itself. The slab was cut from the crystal at rev-vdW-DF2's lattice (a = 3.975, b = 9.870, c = 3.658 Å), and is 7.6 Å thick, with its lowest 50% of atoms held and Sc and Si outermost. In rev-vdW-DF2 it had the lowest surface energy of 26 endings of 9 low-index faces that aren't polar, each in its smallest cell, at chemical potentials midway between those of the film's equilibria with its two neighbouring solids. In rev-vdW-DF2's tests of this slab with Cl, CO and an adatom, a finer k-mesh than the energies' moved an energy of adsorption by up to 0.01 eV (0.6%), a wider cell (where the site was the same) by 0.007 eV (0.3%), and more held layers by 0.02 eV (1.1%), where the percentages are of those energies' mean size. Its low work function can bring the program's warning of density in the vacuum, but 7.5 Å more vacuum moved the energies of HN(CH₃)₂, CH₃ and Br by at most 0.001 eV (0.1% of their binding).", "method": "Plane-wave PAW DFT. rev-vdW-DF2 made the structures and vibrations, from starts that learned potentials proposed, and r²SCAN+rVV10, optB88-vdW and RPBE are single points on those structures. optB88-vdW is close kin to rev-vdW-DF2, so their agreement shows little, and RPBE has no dispersion, so it binds large fragments too weakly. A star marks what is adsorbed. Each fragment is alone in its cell on a clean face, where a film that grows is crowded and rough. Energies are electronic, with no zero-point energy unless they say so. The slab is Sc32Si32, with its lowest 32 atoms held, in a cell of 1.16 nm² by 22.5 Å, with a dipole correction. Its k-mesh is 2×2 shifted for structures and 3×3 for energies, which are extrapolated from a Gaussian smearing of 0.2 eV. Each energy had a search for lower electronic states. rev-vdW-DF2's also tested for a magnet, and the other methods have spin only where it found one. Free molecules and solids were relaxed in rev-vdW-DF2 too, in cells and meshes of their own, and each method has one cutoff for them and the slab. Atoms count as bonded within 1.22 times the sum of their covalent radii plus 0.1 Å, and hollows of different stacking aren't told apart. Wavenumbers are with the slab held still, so by the reduced mass the stretch of a bond to one of its atoms is too low, by up to about half where that atom is much the lighter.", "search": "The learned potential PET-MAD relaxed 112 starts, which were made by docking it at random sites. It then tried 64 changes to the lowest. Another learned potential relaxed 144 more starts. DFT relaxed 5 of the proposed structures.", "known_errors": ["Against 9 binding energies of H, O and small molecules on Ru, Rh and Ir, derived from measurements, the mean absolute error was 0.33 eV (29% of the mean size) in rev-vdW-DF2, 0.49 (43%) in r²SCAN+rVV10, 0.33 (29%) in optB88-vdW and 0.29 (25%) in RPBE. In rev-vdW-DF2, all of them were too strong. RPBE's error is mostly that of NH₃ and two alkanes, which it binds too weakly or not at all. In rev-vdW-DF2, 7 differences between them of over 0.2 eV (0.61 on average) were 25% off, and 100% had the right sign. So rev-vdW-DF2 missed our pass mark (0.2 eV and 25%, with differences under 50% off and 85% right in sign). Trends between faces are barely tested. No measured case had a halogen, a precursor or a large ligand, or was on Mo or a compound.", "A random 75 early fragments were searched again, about three times as hard and from another seed. In rev-vdW-DF2 that found a state over 0.1 eV lower (3% of a mean formation energy) in 6 of them, by at most 0.8 eV. The larger ones among them had had about 50 to 65 starts on PET-MAD, where later ones have 112."], "first_starts_that_became_something_else_on_PET-MAD": {"cyclo[CCCH]*": 4, "CCHC*": 1}, "formation_energy_eV": {"reaction": "3 CH4(g) → CHCC* + 5.5 H2(g)", "rev-vdW-DF2": 4.24, "r²SCAN+rVV10": 4.7, "optB88-vdW": 4.11, "RPBE": 5.08, "range": "0.97 eV, 21% of their mean size (0.59 eV without RPBE)", "signs": "agree"}, "in_rev-vdW-DF2": {"bonded": "C to 2 Sc and 1 Si; C to 2 Sc (×2)", "bonds_to_the_slab_Å": {"C1–Si(s)": [1.96], "C1–Sc(s)": [2.37, 2.37], "C2–Sc(s)": [2.68, 2.68], "C3–Sc(s)": [2.45, 2.46]}, "own_bonds_Å": {"C1–C2": 1.34, "C2–C3": 1.31, "C3–H4": 1.09}, "bader_charge_e": -1.96, "bader_charges_e": {"C1": -1.09, "C2": -0.51, "C3": -0.44, "H4": 0.09}, "work_function_eV": {"clean": 2.93, "with_it": 3.17}, "d_band_centre_of_the_bonded_atoms_when_clean_eV": 1.38, "largest_move_of_a_slab_atom_Å": 0.4, "wavenumbers_cm-1": "154 166 201 248 362 410 536 568 724 1127 1713 3153", "poses_and_their_eV_above_it_on_the_structures_mesh": [["C to 2 Sc and 1 Si; C to 2 Sc (×2)", 0.0], ["C to 2 Sc and 1 Si; C to 2 Sc (×2)", 0.29]], "structure_Å": "C1 0.00 0.00 1.05; C2 0.89 -0.82 1.64; C3 1.83 -1.69 1.89; H4 2.27 -2.09 2.79; Si(s) 0.44 -0.40 -0.81; Sc(s) 0.20 2.15 0.07; Sc(s) -2.12 -0.38 0.07; Sc(s) 3.06 -0.52 0.12; Sc(s) 0.77 -3.01 0.12"}, "run_times": ["a search for a fragment's poses with the learned potential PET-MAD (68 atoms): 624 s on 16 vCPUs (Intel Xeon).", "relaxations with a learned potential, and not DFT (68 atoms): 19 s on one shared H100.", "rev-vdW-DF2 relaxation of a slab, 6 runs (64 to 68 atoms): 61 to 208 s each on 16 vCPUs (AMD EPYC, Intel Xeon).", "rev-vdW-DF2 single point on a slab, with a search for lower electronic states, 3 runs (64 to 68 atoms): 38 to 403 s each on 16 vCPUs (AMD EPYC, Intel Xeon).", "r²SCAN+rVV10 single point on a slab, with a search for lower electronic states, 2 runs (64 to 68 atoms): 200 to 267 s each on 16 vCPUs (Intel Xeon).", "optB88-vdW single point on a slab, with a search for lower electronic states, 2 runs (64 to 68 atoms): 42 to 47 s each on 16 vCPUs (AMD EPYC).", "RPBE single point on a slab, with a search for lower electronic states, 2 runs (64 to 68 atoms): 28 to 60 s each on 16 vCPUs (AMD EPYC, Intel Xeon).", "rev-vdW-DF2 force constants of an adsorbate by finite differences in the DFT code (68 atoms): 502 s on 16 vCPUs (Intel Xeon)."]}